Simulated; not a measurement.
{"material": "amorphous SiO₂/largely crystalline HfO₂ with an oxide layer of 50% Sc and 50% Tc", "family": "dipole layers between amorphous silica and largely crystalline hafnia", "design": {"dopant": "Sc", "codopant": "Tc", "share": 50}, "added_cations_1e14_per_cm2": {"Sc": 3.63, "Tc": 3.63}, "method": "Learned potentials made this structure. NEP89 quenched the two films, and PET-MAD relaxed them, and then, with every mass set to 25 u, melted the middle of the stack at 5000 K, held it at 3200 K for 4.5 ps, cooled it to 1400 K in 9 ps and then to 100 K, and relaxed it. r²SCAN at 500 eV (PAW, Γ point, dipole correction) then relaxed it for up to 12 steps, towards 0.12 eV/Å. Atoms tagged 0 stayed where the potentials put them, and those tagged 2 moved as one body. The undoped stacks' and crystalline oxides' values were calculated beforehand in the DFT code, with the same PAW files. A threshold shift is the vacuum step of a blank, which is the same stack with a layer of HfO₂, less this stack's. In trials with Tc alone, no chain of bonds joined the silica to the hafnia in 8 of 11 cells. The shift of such a cell is that of two separate faces with the oxide between them, and not of a bonded gate stack.", "check_against_measurements": "This method missed its check: for six elements, differences between mean shifts were 0.32 V off, where 0.25 was allowed and predicting no change gives 0.44. That supports a large change's direction, and not its size. The other quantities are unchecked. Measured with Sc alone, in other stacks: −0.05 V for a whole film of its oxide, with fixed charge taken out (Adachi et al., ECS Transactions 11(4), 157, 2007). No measured shift was compared for Tc.", "limits": "There is no silicon channel, gate metal or fixed charge, and the layer was put at the interface by hand. The potentials have no explicit long-range electrostatics. PET-MAD's energies favour large dipoles more than r²SCAN's do, so it probably exaggerates differences between layers. The slab's free faces can set its gap. The melt's height is fixed by an assumed volume for each oxide, which the added thickness mostly repeats.", "note": "This is one small glass. Its step scatters from glass to glass by 0.6 to 1.2 V, depending on the layer, so only the mean of many is a prediction. A state's shares are as the DFT code divides it among the atoms, and another division would give other shares.", "zero_of_the_shifts": "The blank only adds HfO₂ to HfO₂, which should shift nothing, yet its vacuum step lies 0.26 ± 0.05 V from that of the stack with no layer, for an unknown cause. So the zero of these shifts is unsure by about that much, and those from the blank were mostly more negative than the measured ones. This layer's mean shift is negative from the blank and positive from the stack with no layer, so the calculation doesn't show which way it moves a threshold.", "threshold_shift_of_all_cells_V": {"mean": -0.241, "standard_error": 0.084, "cells": 105, "mean_from_the_stack_with_no_layer": 0.039}, "r2SCAN": {"vacuum_step_hafnia_less_silica_eV": -0.193, "slab_gap_eV": 1.122, "highest_filled_state_shares": {"Si": 0.0, "O": 0.95, "Hf": 0.05, "Tc": 0.0, "Sc": 0.0}, "lowest_empty_state_shares": {"Si": 0.0, "O": 0.44, "Hf": 0.02, "Tc": 0.53, "Sc": 0.01}, "threshold_shift_V": -1.074, "largest_force_left_eV_per_angstrom": 1.61, "dopants": {"Sc": {"effective_coordination_number": 5.22, "oxygen_bond_angstrom": 2.079, "share_of_its_oxygens_on_Si": 0.12, "share_of_its_oxygens_on_Hf": 0.56}, "Tc": {"effective_coordination_number": 4.05, "oxygen_bond_angstrom": 1.737, "share_of_its_oxygens_on_Si": 0.0, "share_of_its_oxygens_on_Hf": 0.35}}, "Si_O_Si_bridges": 46, "oxygens_on_one_Si": 3, "O_O_bonds": 0}, "structure_from_the_learned_potentials": {"cell_angstrom": [10.5, 10.5, 31.0], "elements": "Si O Si O O O O O O Si O O Si O O O Si O O O Si O O O Si O O O O O Si O Si Si Si Si Si Si O O O O O Si Si O O O Si O O Si O Si Si O O Si O Si O O O O Si O O O O O Si O O O O Hf O O O O Hf O O Hf O Hf Hf O O O O O Hf O Hf O Hf O Hf Hf Hf O Hf O Hf O Hf O Hf O O Hf O O Hf O Hf O O O O O O Hf Hf Hf Hf O O O O Hf O O O O O O O O O Hf O O Tc Sc O Sc O O O O O O O O O O O O Tc O O O Tc O Tc Sc O O O Sc", "tags": "1101011001111011100000001111101011110001110010010010100110011011100100011222211212221212111121121112121222112221121122111211122112222222111122121111111111111111111111111111", "positions_angstrom": [[0.138, 3.285, 14.167], [9.582, 1.827, 17.08], [9.562, 9.841, 6.722], [9.111, 8.029, 10.562], [8.583, 8.67, 6.114], [10.462, 3.358, 12.574], [1.707, 1.659, 12.094], [3.155, 3.699, 8.278], [9.185, 4.072, 6.018], [3.577, 5.147, 11.712], [2.64, 10.368, 10.497], [0.821, 9.437, 12.154], [8.299, 0.462, 11.089], [2.905, 9.26, 8.01], [3.844, 8.091, 10.096], [4.814, 1.294, 11.693], [2.622, 9.022, 9.585], [1.441, 1.63, 7.713], [7.373, 2.01, 6.197], [2.531, 6.176, 7.727], [7.741, 3.559, 6.649], [5.068, 5.57, 8.007], [2.299, 7.861, 5.787], [6.284, 1.317, 8.469], [2.009, 0.077, 11.997], [1.216, 3.08, 10.018], [9.777, 0.012, 10.589], [4.521, 3.975, 12.256], [5.736, 0.425, 13.922], [8.574, 0.166, 7.739], [4.702, 0.026, 12.738], [7.752, 3.458, 8.304], [4.892, 7.763, 11.297], [6.984, 2.498, 9.347], [5.466, 2.791, 11.76], [7.044, 1.405, 13.724], [7.122, 0.737, 7.212], [2.515, 6.272, 6.11], [0.587, 4.054, 7.733], [9.496, 3.96, 14.955], [6.657, 2.721, 12.846], [3.51, 5.399, 10.131], [2.121, 0.061, 5.809], [1.067, 1.28, 6.144], [7.551, 8.295, 9.994], [4.037, 5.784, 5.633], [10.129, 0.573, 5.81], [1.099, 8.435, 9.814], [3.575, 5.255, 8.562], [0.416, 9.106, 7.234], [5.883, 3.242, 10.255], [7.108, 8.424, 6.813], [6.38, 7.39, 10.707], [5.492, 5.781, 6.447], [1.964, 9.177, 6.684], [8.044, 1.887, 10.398], [5.142, 9.083, 12.183], [1.657, 3.068, 8.449], [7.347, 8.009, 8.373], [1.302, 3.146, 11.622], [7.284, 9.84, 10.468], [6.373, 9.893, 6.654], [4.198, 6.576, 12.207], [2.113, 4.503, 12.083], [10.43, 9.025, 10.787], [0.985, 2.749, 5.435], [1.237, 5.369, 5.562], [7.358, 1.894, 15.231], [6.233, 7.219, 6.181], [6.572, 4.59, 6.121], [0.334, 4.105, 6.132], [5.882, 6.664, 19.987], [7.612, 6.693, 21.951], [2.314, 8.126, 23.744], [0.551, 3.193, 25.56], [4.063, 7.012, 24.031], [5.809, 5.606, 23.545], [0.567, 9.45, 21.662], [2.324, 6.753, 19.963], [7.568, 0.386, 25.496], [5.846, 0.032, 21.329], [4.059, 3.197, 25.558], [0.558, 0.384, 25.502], [4.057, 1.762, 24.033], [0.563, 6.764, 21.879], [0.563, 7.01, 24.038], [9.325, 5.223, 21.464], [7.555, 3.195, 25.555], [5.075, 0.182, 16.992], [1.692, 3.782, 17.135], [2.198, 9.356, 19.705], [2.314, 3.913, 19.89], [9.306, 4.345, 25.133], [6.179, 9.168, 19.701], [5.784, 5.303, 21.444], [2.302, 0.349, 23.548], [9.291, 0.071, 21.312], [4.328, 5.429, 17.699], [7.502, 2.751, 20.026], [2.305, 4.344, 25.133], [2.332, 0.021, 21.459], [5.807, 2.877, 23.738], [7.642, 7.885, 20.328], [4.056, 5.636, 25.499], [0.553, 1.759, 24.031], [4.07, 8.445, 25.56], [3.495, 0.129, 18.419], [0.592, 4.22, 21.704], [5.808, 4.346, 25.127], [7.563, 8.445, 25.557], [5.814, 8.129, 23.736], [0.639, 7.968, 20.206], [4.136, 8.724, 18.23], [9.306, 5.605, 23.552], [2.349, 5.394, 21.44], [4.046, 1.511, 21.924], [9.316, 9.598, 25.129], [9.317, 8.127, 23.744], [7.413, 1.548, 21.796], [3.995, 2.743, 15.441], [7.619, 9.422, 21.734], [0.568, 8.442, 25.565], [3.885, 2.399, 17.91], [4.001, 2.765, 20.254], [0.71, 2.734, 20.278], [7.559, 1.761, 24.027], [5.816, 9.594, 25.128], [7.573, 4.224, 21.549], [2.417, 1.366, 19.897], [5.811, 0.352, 23.545], [7.554, 5.638, 25.505], [7.563, 7.012, 24.032], [4.06, 0.386, 25.501], [2.304, 2.873, 23.748], [9.312, 0.352, 23.541], [2.3, 5.601, 23.549], [5.809, 7.356, 16.306], [7.81, 10.258, 17.406], [4.064, 6.706, 21.913], [9.351, 9.061, 19.84], [0.557, 5.634, 25.51], [2.315, 9.595, 25.133], [9.028, 5.052, 17.535], [9.305, 2.88, 23.739], [5.146, 5.743, 16.264], [4.089, 7.86, 20.118], [9.316, 6.516, 19.934], [5.642, 2.005, 16.737], [9.377, 3.54, 19.908], [4.105, 9.442, 21.485], [4.031, 4.215, 21.72], [0.32, 7.263, 18.017], [10.401, 9.758, 17.43], [7.114, 2.675, 17.926], [9.247, 7.118, 15.847], [3.141, 10.346, 13.144], [6.407, 4.519, 16.042], [7.831, 7.639, 18.073], [10.417, 0.953, 19.471], [1.361, 2.551, 14.807], [9.32, 0.395, 18.035], [8.124, 0.807, 19.646], [5.053, 0.993, 19.666], [4.023, 5.648, 15.019], [2.588, 2.529, 16.474], [8.124, 0.618, 12.73], [9.26, 6.768, 17.481], [6.025, 9.027, 17.652], [2.154, 0.846, 16.934], [5.736, 3.754, 19.945], [0.548, 1.515, 21.88], [8.252, 3.39, 16.433]]}, "structure_after_r2SCAN": {"cell_angstrom": [10.5, 10.5, 31.0], "elements": "Si O Si O O O O O O Si O O Si O O O Si O O O Si O O O Si O O O O O Si O Si Si Si Si Si Si O O O O O Si Si O O O Si O O Si O Si Si O O Si O Si O O O O Si O O O O O Si O O O O Hf O O O O Hf O O Hf O Hf Hf O O O O O Hf O Hf O Hf O Hf Hf Hf O Hf O Hf O Hf O Hf O O Hf O O Hf O Hf O O O O O O Hf Hf Hf Hf O O O O Hf O O O O O O O O O Hf O O Tc Sc O Sc O O O O O O O O O O O O Tc O O O Tc O Tc Sc O O O Sc", "tags": "1101011001111011100000001111101011110001110010010010100110011011100100011222211212221212111121121112121222112221121122111211122112222222111122121111111111111111111111111111", "positions_angstrom": [[0.266, 3.093, 14.188], [9.346, 1.42, 16.648], [9.562, 9.841, 6.722], [9.126, 7.982, 10.551], [8.583, 8.67, 6.114], [10.532, 3.297, 12.604], [1.713, 1.584, 11.999], [3.155, 3.699, 8.278], [9.185, 4.072, 6.018], [3.622, 5.115, 11.718], [2.688, 10.262, 10.51], [0.816, 9.379, 12.128], [8.353, 0.415, 11.028], [2.905, 9.26, 8.01], [3.881, 7.995, 10.006], [4.78, 1.294, 11.69], [2.649, 8.945, 9.572], [1.441, 1.63, 7.713], [7.373, 2.01, 6.197], [2.531, 6.176, 7.727], [7.741, 3.559, 6.649], [5.068, 5.57, 8.007], [2.299, 7.861, 5.787], [6.284, 1.317, 8.469], [2.014, 0.008, 11.983], [1.213, 3.088, 10.011], [9.82, -0.047, 10.505], [4.619, 3.991, 12.26], [5.779, 0.297, 13.837], [8.574, 0.166, 7.739], [4.683, -0.013, 12.686], [7.752, 3.458, 8.304], [4.905, 7.717, 11.243], [7.007, 2.481, 9.346], [5.488, 2.764, 11.753], [7.072, 1.291, 13.635], [7.122, 0.737, 7.212], [2.515, 6.272, 6.11], [0.587, 4.054, 7.733], [9.595, 3.674, 15.009], [6.708, 2.626, 12.79], [3.537, 5.36, 10.133], [2.121, 0.061, 5.809], [1.067, 1.28, 6.144], [7.569, 8.257, 9.989], [4.037, 5.784, 5.633], [10.129, 0.573, 5.81], [1.126, 8.36, 9.797], [3.575, 5.255, 8.562], [0.416, 9.106, 7.234], [5.909, 3.213, 10.252], [7.108, 8.424, 6.813], [6.409, 7.346, 10.701], [5.492, 5.781, 6.447], [1.964, 9.177, 6.684], [8.092, 1.849, 10.356], [5.106, 9.076, 12.062], [1.657, 3.068, 8.449], [7.347, 8.009, 8.373], [1.337, 3.102, 11.618], [7.314, 9.809, 10.428], [6.373, 9.893, 6.654], [4.208, 6.567, 12.185], [2.187, 4.427, 12.083], [10.453, 8.964, 10.756], [0.985, 2.749, 5.435], [1.237, 5.369, 5.562], [7.322, 1.744, 15.155], [6.233, 7.219, 6.181], [6.572, 4.59, 6.121], [0.334, 4.105, 6.132], [5.676, 6.134, 19.94], [7.391, 6.142, 21.886], [2.08, 7.551, 23.69], [0.317, 2.618, 25.505], [3.829, 6.437, 23.976], [5.575, 5.031, 23.49], [0.352, 8.9, 21.665], [2.103, 6.257, 19.937], [7.333, -0.189, 25.441], [5.557, -0.516, 21.29], [3.825, 2.622, 25.503], [0.324, -0.191, 25.447], [3.823, 1.186, 23.978], [0.332, 6.192, 21.835], [0.329, 6.435, 23.983], [9.145, 4.72, 21.398], [7.321, 2.62, 25.5], [4.65, -0.309, 16.885], [1.944, 3.624, 16.869], [1.877, 8.89, 19.6], [2.111, 3.404, 19.826], [9.071, 3.77, 25.078], [5.994, 8.687, 19.665], [5.575, 4.76, 21.402], [2.067, -0.226, 23.493], [8.985, -0.517, 21.336], [4.457, 5.132, 17.442], [7.346, 2.302, 19.974], [2.071, 3.769, 25.078], [2.077, -0.523, 21.394], [5.573, 2.302, 23.683], [7.424, 7.354, 20.274], [3.822, 5.061, 25.444], [0.319, 1.184, 23.976], [3.835, 7.87, 25.504], [3.193, -0.408, 18.348], [0.39, 3.661, 21.657], [5.574, 3.771, 25.072], [7.329, 7.87, 25.502], [5.58, 7.554, 23.681], [0.396, 7.451, 20.184], [3.924, 8.236, 18.227], [9.072, 5.03, 23.497], [2.133, 4.862, 21.392], [3.844, 0.933, 21.862], [9.082, 9.022, 25.074], [9.082, 7.552, 23.689], [7.192, 0.969, 21.68], [4.186, 2.299, 15.436], [7.345, 8.865, 21.73], [0.334, 7.867, 25.51], [3.859, 2.114, 17.945], [3.791, 2.242, 20.238], [0.504, 2.236, 20.2], [7.324, 1.186, 23.972], [5.582, 9.019, 25.073], [7.395, 3.688, 21.507], [2.193, 0.869, 19.842], [5.576, -0.222, 23.49], [7.32, 5.063, 25.45], [7.329, 6.437, 23.977], [3.826, -0.189, 25.446], [2.07, 2.298, 23.693], [9.078, -0.223, 23.486], [2.065, 5.026, 23.494], [5.607, 7.26, 16.036], [7.203, 10.324, 17.256], [3.858, 6.139, 21.851], [9.129, 8.573, 19.886], [0.323, 5.059, 25.455], [2.08, 9.02, 25.078], [8.99, 4.821, 17.466], [9.071, 2.304, 23.684], [5.161, 5.573, 15.982], [3.894, 7.29, 20.063], [9.125, 6.055, 19.886], [5.928, 1.194, 16.736], [9.205, 3.097, 19.813], [3.834, 8.877, 21.403], [3.808, 3.66, 21.694], [0.158, 7.022, 17.984], [9.614, 9.233, 17.111], [7.061, 2.46, 17.855], [9.142, 6.852, 15.721], [3.138, 10.301, 13.14], [6.614, 4.606, 15.74], [7.625, 7.275, 17.98], [10.334, 0.623, 18.886], [1.529, 2.347, 14.701], [9.012, 0.159, 17.767], [8.088, 0.4, 19.525], [4.767, 0.412, 19.561], [4.039, 5.32, 14.756], [2.813, 2.232, 16.495], [8.189, 0.538, 12.668], [9.128, 6.536, 17.356], [5.798, 8.678, 17.62], [2.014, 0.676, 16.857], [5.536, 3.197, 19.945], [0.236, 0.939, 21.72], [8.143, 3.272, 16.326]]}, "run_times": ["melt and quench of 2 cells with the learned potential PET-MAD, 64 runs (172 atoms): 2,296 to 7,483 s each on 4 vCPUs (AMD EPYC, Intel Xeon).", "r²SCAN relaxation, 128 runs (172 atoms): 174 to 1,281 s each on 16 vCPUs (AMD EPYC, Intel Xeon).", "HSE06 single point, 4 runs (172 atoms): 741 to 2,002 s each on 16 vCPUs (AMD EPYC, Intel Xeon)."]}